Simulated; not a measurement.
{"formula": "KLaPuCl6", "space_group": "P-31c", "property": "refractive index and optical absorption", "method": {"name": "r²SCAN+rVV10 by independent particles, moved to HSE06's gap, without excitons, local fields, phonons or spin–orbit coupling", "program": "dft", "known_error": "We have no test on magnets, and in our tests on 54 other crystals with direct gaps over 1.2 eV, it missed the refractive index measured below the gap by 3% on average."}, "notes": ["Spin–orbit coupling, which is left out, splits a partly filled f shell, and may change the gap and this spectrum markedly.", "The onsets share the error of HSE06's gap. We have no test on such magnets, and in our tests on four magnetic dioxides of actinides HSE06 missed the measured gap by 0.3 eV on average.", "Coordinates of k are in the reciprocal axes of the conventional cell.", "The remaining notes are on the crystal's structure and ground state.", "A partly filled 5f shell has several states in r²SCAN, and a calculation can end in one that is up to 0.1 eV per atom above the lowest, with another gap and another ranking of the magnetic orders.", "r²SCAN puts the filled 5f levels of plutonium too high and the empty ones too low, so the real gap may be much wider than r²SCAN's, as it was by 1.5 to 2 eV in our tests of three dioxides.", "The ground state's two gaps alone don't show whether spin–orbit coupling has inverted the bands.", "With spin–orbit coupling a gap in r²SCAN+rVV10 is usually too narrow, unless the bands are inverted, so it needn't be nearer the real one than the gap without.", "r²SCAN+rVV10 can choose the wrong magnetic order, or give one to a crystal that really has none."], "caution": "The crystal's structure or ground state is in some doubt; see the notes after the results.", "structure": {"cell": {"a": 7.386, "c": 12.51}, "sites": [["K", "2b", 0, 0, 0], ["La", "2c", "1/3", "2/3", 0.25], ["Pu", "2d", "2/3", "1/3", 0.25], ["Cl", "12i", 0.0021, 0.3601, 0.1282]], "relaxed_in": "r²SCAN+rVV10", "starting_structure": "a calculated one from the Alexandria database"}, "values": {"refractive_index_at_long_wavelengths": 1.89, "electronic_permittivity": 3.58, "refractive_index_at_589_nm": 2.21, "refractive_index_at_589_nm_by_polarisation": {"across c": 2.43, "along c": 1.71}, "birefringence_at_long_wavelengths": 0.257, "birefringence_at_589_nm": 0.727, "abbe_number": null, "onset_of_direct_absorption_at_1_per_μm_eV": 1.61, "onset_above_band_gap_eV": 0.0, "onset_of_direct_absorption_at_10_per_μm_eV": 1.65, "direct_absorption_at_589_nm_per_μm": 10, "efficiency_of_an_ideal_solar_cell_0.5_μm_thick_by_direct_absorption_percent": 29.6}, "ground_state": {"method": "r²SCAN+rVV10", "program": "dft", "energy_above_hull_meV_per_atom": 103, "magnetic_order": "ferromagnetic", "kind_of_order_is_decided_in_this_method": false}, "notes_on_the_results": {"notes": ["Every transition is moved up by 1.03 eV, which makes the least direct gap 1.61 eV, as in HSE06. That is also its band gap.", "The transition across r²SCAN+rVV10's least direct gap, at a point near k = (0.54, −0.1, 0.24), is forbidden or nearly so: its Kane energy 2|p|²/m is under 0.01 eV. No transition at that point up to 3.0 eV higher has a mean Kane energy of 1 eV. But absorption is strong just above that gap, so the transition across the least direct gap doesn't describe the edge.", "Up to 9 eV, the mean ε₂, smoothed by 0.1 eV, has 5 peaks, of which the lowest in energy and the most prominent are 2.5 at 1.7 eV, 3.1 at 2.3 eV, 1.0 at 2.8 eV and 3.5 at 7.6 eV.", "Light of 589 nm lies above the direct gap, so the index there is the real part of a complex one, which we haven't tested and which can change fast with the wavelength. The mean index doesn't rise from 656 nm to 486, where it is 1.64 and 1.40, so it has no Abbe number.", "Sunlight (AM1.5G) offers 25.3 mA/cm² above the band gap of 1.61 eV, of which a film 500 nm thick on a mirror, with no reflection at its front, absorbs 24.6. With only the radiative loss of a perfect absorber with that gap, a film's efficiency would be 29.6%. That is as uncertain as the absorption near the edge.", "The shift exceeds the gap that it corrects, so the strength of the absorption near the edge is uncertain. Where that absorption is strong, the index is uncertain too, even at long wavelengths. In a magnet one shift for all transitions is crude, and those within an ion's own shell, which colour many such crystals, are missing. With Pu, spin–orbit coupling could lower the edge by anything from almost nothing to about 1.2 eV, and no value from this spectrum is corrected for that. If p, d or f levels of Pu form a band edge, spin–orbit coupling mixes them, which can brighten a weak or forbidden transition, though not one that parity forbids. r²SCAN+rVV10 misplaces the f levels of La and Pu, so the transitions from or to them are unreliable.", "The remaining notes are on the crystal's structure and ground state.", "The ground state's moments on plutonium are the spins alone, without the orbital moments that spin–orbit coupling brings. The real moments on plutonium, and their order, may be quite different, or they may vanish.", "The magnetic order is undecided, since the lowest states are too close to rank with confidence."]}, "run_times": {"this_property": ["HSE06 single point with band energies (18 atoms, 18 k-points, bands at 4 k-points, spin-polarised): 9.8 min on 16 vCPUs (Intel Xeon).", "HSE06 single point with band energies (18 atoms, 18 k-points, bands at 4 k-points, spin-polarised): 4.1 min on 32 vCPUs (Intel Xeon).", "PBEsol+U single point, 2 runs (18 atoms, 2×2×2 k-mesh, spin-polarised): 24 to 25 s each on 4 vCPUs (Intel Xeon).", "PBEsol+U search for the lowest filling of the orbitals (18 atoms, 2×2×2 k-mesh, spin-polarised, light settings): 29 s on 4 vCPUs (Intel Xeon).", "r²SCAN+rVV10 single point with independent-particle optics, 2 runs (18 atoms, 100 k-points, spin-polarised): 98 s (1 k-point for the optics, 78 empty bands) and 13 min (150 empty bands, k·p interpolation between the k-points) on 16 vCPUs.", "Together these used 8.8 vCPU-hours."]}}